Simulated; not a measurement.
{"formula": "Ag2MnSnSe4", "space_group": "Pmn2_1", "property": "magnetic ground state among collinear orders", "method": {"name": "r²SCAN+rVV10", "program": "dft", "known_error": "On insulators without a U in our tests, it told rightly whether a magnet has a net moment or is an antiferromagnet in 124 of 135, missed measured ordered moments by 0.4 μB on average, and gave an order to 9 of 22 that really have none. Its competing phases and elements may have used any of our builds. Put on one zero, their energies agreed within 0.13 meV per atom in nine of ten, but about one magnetic run in fifty ended in another state."}, "notes": ["The moments are spins alone, and a site's is that within a sphere whose radius is about 0.4 of its atom's shortest bond.", "The values with spin–orbit coupling rest on a further run, with no atom moved and the spins started along c. All the others leave it out.", "Another structure of this formula, one from our own calculations in space group I-4, lies 7 meV per atom below the crystal.", "Without a U, the gap in r²SCAN+rVV10 of a compound with moments on an open d shell can be several times too narrow."], "caution": "Some of these results are doubtful; see the notes after them.", "structure": {"cell": {"a": 8.223, "b": 7.402, "c": 6.976}, "sites": [["Ag", "4b", 0.2549, 0.1804, 0], ["Mn", "2a", 0, 0.6579, 0.026], ["Sn", "2a", 0, 0.3339, 0.5194], ["Se", "2a", 0, 0.3417, 0.1538], ["Se", "2a", 0, 0.6492, 0.663], ["Se", "4b", 0.2477, 0.8409, 0.1276]], "relaxed_in": "r²SCAN+rVV10", "starting_structure": "a calculated one from the Materials Project"}, "values": {"magnetic_order": "antiferromagnetic", "kind_of_order_is_decided_in_this_method": true, "net_moment_μB_per_formula_unit": 0.0, "site_moments_μB": {"Mn": [4.25, -4.25]}, "with_spin_orbit": {"sizes_of_spin_moments_μB": {"Mn": 4.24}}, "without_it_on_the_same_k_points": {"sizes_of_spin_moments_μB": {"Mn": 4.25}}, "list_of_orders": [{"order": "the ground state's order (spins opposed in half of the Mn–Mn pairs at 5.88 Å, all at 6.98 Å and 1/3 at 7.40 Å)", "energy_meV_per_magnetic_atom": -10.2}, {"order": "spins opposed in half of the Mn–Mn pairs at 5.88 Å, none at 6.98 Å and 2/3 at 7.40 Å", "energy_meV_per_magnetic_atom": -9.3}, {"order": "spins opposed in half of the Mn–Mn pairs at 5.88 Å, none at 6.98 Å and 1/3 at 7.40 Å", "energy_meV_per_magnetic_atom": -8.9}, {"order": "spins opposed in all of the Mn–Mn pairs at 5.88 Å, none at 6.98 Å and 1/3 at 7.40 Å", "energy_meV_per_magnetic_atom": -6.0}, {"order": "parallel spins", "energy_meV_per_magnetic_atom": 0}]}, "ground_state": {"method": "r²SCAN+rVV10", "program": "dft", "energy_above_hull_meV_per_atom": 22}, "notes_on_the_results": {"notes": ["By their coarse meshes of k-points, the list's energies can be several meV off.", "Spins are opposed in half of the Mn–Mn pairs at 5.88 Å and in all at 6.98 Å. The spins form alternating (101) layers, 5.3 Å apart.", "This is the lowest state found from eight collinear starts. The list's distances and energies, per Mn, are from rougher runs with fewer k-points, on the structure relaxed from parallel spins. With the full k-points, and relaxed only where that promised a gain, this state lies 10.0 meV per Mn below parallel spins. Relaxing this order promised next to no gain, so its structure is the one to which the parallel start relaxed. The list leaves out further states, from −5.7 up."]}}